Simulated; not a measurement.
{"step": "Rh(chd)* + O* → Rh(cyclo[CH2CHCHCHCHCH])* + OH*", "abbreviations": {"chd": "1,3-cyclohexadiene, C6H8"}, "face": "Rh(100)", "about": "Part of a network of reactions for the thermal atomic layer deposition of Rh on itself. The slab was cut from the crystal at rev-vdW-DF2's lattice (a = 3.811 Å), and is 7.6 Å thick, with its lowest 60% of atoms held. In rev-vdW-DF2 its surface energy is 14% above that of the lowest face that was tried, (111). In rev-vdW-DF2's tests of this slab with Cl, CO and an adatom, a finer k-mesh than the energies' moved an energy of adsorption by up to 0.01 eV (0.6%), a wider cell (where the site was the same) by 0.007 eV (0.4%), and more held layers by 0.02 eV (1.1%), where the percentages are of those energies' mean size.", "method": "Plane-wave PAW DFT in our DFT code. rev-vdW-DF2 made the structures and vibrations, from starts that learned potentials proposed, and r²SCAN+rVV10, optB88-vdW and RPBE are single points on those structures. optB88-vdW is close kin to rev-vdW-DF2, so their agreement shows little, and RPBE has no dispersion, so it binds large fragments too weakly. A star marks what is adsorbed. Each fragment is alone in its cell on a clean face, where a film that grows is crowded and rough. Energies are electronic, with no zero-point energy unless they say so. The slab is Rh80, with its lowest 48 atoms held, in a cell of 1.16 nm² by 25 Å, with a dipole correction. Its k-mesh is 2×2 shifted for structures and 3×3 for energies, which are extrapolated from a Gaussian smearing of 0.2 eV. Each energy had a search for lower electronic states. rev-vdW-DF2's also tested for a magnet, and the other methods have spin only where it found one. Wavenumbers are with the slab held still, so by the reduced mass the stretch of a bond to one of its atoms is too low, by up to about half where that atom is much the lighter. Reactants and products are each at their lowest found, and apart, from runs that aren't among those timed here. Atoms count as bonded within 1.22 times the sum of their covalent radii plus 0.1 Å, and hollows of different stacking aren't told apart.", "search": "The learned potential PET-MAD began 18 scans and 40 guesses with the bonds half made, and refined the lowest, which it also tried at 24 other places. Another learned potential climbed from 32 copies of the lowest tops. A second search began from a low pose of Rh(chd)* that DFT had relaxed. DFT tried 7 of the lowest paths, and a lower one may exist. Moves between sites and conformers are taken to be faster than the step. One calculator jumped between all these structures, which is the likely cause of any warning on its trajectory's energy.", "known_errors": ["Against 15 barriers of small molecules on Ru, Rh, Ir and NiAl, derived from measurements (three are those of functionals that match molecular beams, one of them RPBE), the mean absolute error was 0.41 eV (46% of the mean size) in rev-vdW-DF2, 0.50 (55%) in r²SCAN+rVV10, 0.35 (39%) in optB88-vdW and 0.16 (18%) in RPBE. On average rev-vdW-DF2 put the 7 from the gas 0.56 eV (77%) too low, the 5 splittings on the surface 0.29 eV (31%) too low and the 3 recombinations 0.28 eV (22%) too high. In rev-vdW-DF2, 29 differences between them of over 0.2 eV (0.87 on average) were 58% off, and 86% had the right sign. So rev-vdW-DF2 missed our pass mark (0.2 eV and 25%, with differences under 50% off and 85% right in sign). RPBE met it. Trends between faces are barely tested. No measured case had a halogen, a precursor or a large ligand, or was on Mo or a silicide.", "In all 26 whole reactions that were checked against tabulated enthalpies (of metal halides, carbonyls and RuO₄), all four methods put the way from the gaseous precursor to the film too far uphill, by a mean 1.6 to 1.9 eV a molecule (47% to 57% of the mean size). Their spread doesn't show this error, and how it's shared among the steps is unknown.", "A random 162 steps were searched again on PET-MAD alone, about three times as hard and from another seed. In rev-vdW-DF2 its top was over 0.1 eV lower (about 14% of a typical barrier) in 24, and that much higher in 11. Only 10 of the lower ones were converged saddles that lead to the products, and those were at most 0.5 eV lower.", "As a test of the program alone, VASP made r²SCAN+rVV10 single points on the same structures for 1099 steps of smaller fragments without spin. Its barriers differed from our DFT code's by a mean 0.004 eV (0.6% of their mean size), and by at most 0.03."], "outcome": "The top is a saddle that was converged on DFT's forces, with a negative curvature along its mode. DFT relaxations from its two sides gave the structures before and after it. Those could stop at 0.05 eV/Å, so either may be a shelf and no true minimum.", "top_above_the_reactants_eV": {"rev-vdW-DF2": 0.98, "r²SCAN+rVV10": 1.08, "optB88-vdW": 1.0, "RPBE": 0.97, "range": "0.11 eV, 11% of their mean size (0.10 eV without RPBE)"}, "reaction_energy_eV": {"rev-vdW-DF2": -0.6, "r²SCAN+rVV10": -0.68, "optB88-vdW": -0.56, "RPBE": -0.36, "range": "0.32 eV, 58% of their mean size (0.12 eV without RPBE)", "signs": "agree"}, "rates": {"about": "By transition-state theory, at kT/h over the highest in free energy of the top and the two sides, with no tunnelling, diffusion or count of equivalent paths. Where two fragments meet, a constant is per site, and is to be multiplied by both coverages. The adsorbate's atoms vibrate harmonically on a rigid slab, with imaginary modes and those under 50 cm⁻¹ raised to that, which understates the entropy of what is loosely bound.", "°C": [200, 300, 400], "forward": {"rev-vdW-DF2_zero_point_change_to_the_top_eV": -0.12, "rev-vdW-DF2_prefactor_over_the_top_at_300_°C_per_s": "3.5e+12", "log10_rate_constant_per_s": {"rev-vdW-DF2": [3.3, 4.9, 6.1], "r²SCAN+rVV10": [2.2, 4.1, 5.3], "optB88-vdW": [3.1, 4.8, 6.0], "RPBE": [3.4, 5.0, 6.2], "range": [1.2, 0.9, 0.9], "range_without_RPBE": [1.1, 0.8, 0.8]}}, "backward": {"rev-vdW-DF2_zero_point_change_to_the_top_eV": -0.13, "rev-vdW-DF2_prefactor_over_the_top_at_300_°C_per_s": "5.5e+12", "log10_rate_constant_per_s": {"rev-vdW-DF2": [-2.8, -0.1, 1.8], "r²SCAN+rVV10": [-4.7, -1.6, 0.5], "optB88-vdW": [-2.5, 0.2, 2.0], "RPBE": [-0.1, 2.1, 3.7], "range": [4.6, 3.7, 3.2], "range_without_RPBE": [2.2, 1.8, 1.5]}}}, "in_rev-vdW-DF2": {"apart": {"Rh(chd)*": "Rh to 4 Rh; C to 1 Rh (×2)", "O*": "O to 4 Rh", "Rh(cyclo[CH2CHCHCHCHCH])*": "Rh to 4 Rh; C to 1 Rh (×5)", "OH*": "O to 2 Rh"}, "along_the_path": {"before": {"eV_against_the_top_on_the_structures_mesh": -0.88, "parting_C8–H9_Å": 1.11, "forming_H9–O16_Å": 2.52, "bonded": "Rh to 4 Rh; C to 1 Rh (×2); O to 4 Rh"}, "top": {"eV_against_the_top_on_the_structures_mesh": 0.0, "parting_C8–H9_Å": 1.32, "forming_H9–O16_Å": 1.26, "bonded": "Rh to 4 Rh; C to 1 Rh; O to 2 Rh"}, "after": {"eV_against_the_top_on_the_structures_mesh": -0.45, "parting_C8–H9_Å": 2.07, "forming_H9–O16_Å": 0.99, "bonded": "Rh to 4 Rh; C to 1 Rh; O to 2 Rh"}}, "at_the_top": {"bonds_to_the_slab_Å": {"Rh1–Rh(s)": [2.55, 2.55, 2.58, 2.61], "C4–Rh(s)": [2.15], "O16–Rh(s)": [1.97, 2.0]}, "own_bonds_Å": {"Rh1–C2": 2.17, "C2–C4": 1.47, "C4–C6": 1.44, "C6–C8": 1.43, "C8–H9": 1.32, "C8–C11": 1.53, "Rh1–C14": 2.13, "C2–C14": 1.42, "C11–C14": 1.51, "H9–O16": 1.26}, "bader_charge_e": -0.54, "bader_charges_e": {"Rh1": 0.12, "C2": -0.07, "C4": -0.1, "C6": -0.1, "C8": -0.11, "C11": 0.05, "C14": -0.09, "O16": -0.83}, "work_function_eV": {"clean": 5.37, "with_it": 4.4}, "d_band_centre_of_the_bonded_atoms_when_clean_eV": -1.69, "largest_move_of_a_slab_atom_Å": 0.17, "wavenumbers_cm-1": "1255i 72 80 109 137 151 163 177 209 330 357 373 395 443 512 532 546 625 740 761 801 827 862 902 917 928 975 1002 1034 1099 1113 1155 1210 1256 1261 1275 1344 1354 1398 1404 1453 2695 2829 2850 2933 3007 3011 3045", "structure_Å": "Rh1 0.00 0.00 1.77; C2 -0.58 -1.83 2.78; H3 0.29 -2.50 2.80; C4 -1.78 -2.32 2.09; H5 -1.85 -3.44 1.99; C6 -3.03 -1.64 2.30; H7 -3.95 -2.22 2.09; C8 -3.12 -0.45 3.09; H9 -3.01 0.55 2.24; H10 -4.12 -0.24 3.47; C11 -1.99 -0.14 4.07; H12 -1.91 0.95 4.22; H13 -2.24 -0.56 5.07; C14 -0.65 -0.72 3.66; H15 0.16 -0.58 4.38; O16 -2.91 1.55 1.49; Rh(s) -1.44 1.40 0.15; Rh(s) -1.51 -1.39 0.16; Rh(s) 1.24 1.39 0.03; Rh(s) 1.28 -1.36 0.03; Rh(s) -4.25 1.38 0.06"}}, "doubts": ["Some of these results are doubtful; see the notes after them."], "notes_on_the_results": {"doubts": ["Rh(cyclo[CH2CHCHCHCHCH])* is 0.23 eV higher in rev-vdW-DF2 in the lowest pose found with no bond past the usual limit."]}, "run_times": ["a search for a fragment's poses with the learned potential PET-MAD (95 atoms): 695 s on 16 vCPUs (Intel Xeon).", "a search for a step's saddles with the learned potential PET-MAD, 2 runs (96 atoms): 1,700 to 2,057 s each on 16 vCPUs (AMD EPYC, Intel Xeon).", "rev-vdW-DF2 search for a saddle and its ends in our DFT code, with the learned potential PET-MAD choosing the steps, 3 runs (96 atoms): 1,197 to 3,717 s each on 16 vCPUs (AMD EPYC, Intel Xeon).", "rev-vdW-DF2 relaxation of a slab in our DFT code (80 atoms): 67 s on 16 vCPUs (Intel Xeon).", "rev-vdW-DF2 single point on a slab in our DFT code, with a search for lower electronic states, 3 runs (80 to 96 atoms): 36 to 543 s each on 16 vCPUs (AMD EPYC).", "r²SCAN+rVV10 single point on a slab in our DFT code, with a search for lower electronic states, 2 runs (80 to 96 atoms): 157 to 504 s each on 16 vCPUs (AMD EPYC, Intel Xeon).", "optB88-vdW single point on a slab in our DFT code, with a search for lower electronic states, 2 runs (80 to 96 atoms): 70 to 129 s each on 16 vCPUs (AMD EPYC, Intel Xeon).", "RPBE single point on a slab in our DFT code, with a search for lower electronic states, 2 runs (80 to 96 atoms): 153 to 187 s each on 16 vCPUs (Intel Xeon).", "searches for saddles and their ends with a learned potential, and not DFT (96 atoms): 28 s on one shared H100.", "rev-vdW-DF2 force constants of an adsorbate by finite differences in our DFT code, 3 runs (96 atoms): 575 to 2,014 s each on 16 vCPUs (AMD EPYC, Intel Xeon)."]}